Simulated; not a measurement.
{"formula": "PtF6", "space_group": "Pnma", "property": "orbital make-up of the electronic states", "method": {"name": "r²SCAN+rVV10, with Löwdin's projections of the states", "program": "our DFT code", "known_error": "In our tests on 61 crystals, our DFT code and VASP agreed within 0.05 eV on a centre and 1 point on a share nine times in ten, but another choice of orbitals often changes a share by 10 to 60% of itself, and typically moves a centre by 0.1 eV, or by 0.3 for an early metal's d and 0.7 for a metal's p."}, "notes": ["Our DFT code projects the states on free atoms' orbitals, made orthogonal by Löwdin's method, and our own script averages over energy, so counts and shares are approximate.", "A shell's centre is the mean energy of the middle 80% of its filled states, over all its element's atoms, and its marks are the means around their 10% and 90% points. Its count includes its share of the bonds, so a formally empty shell has one too.", "What a shell has below the lowest energy that is counted, as in the 2s bands of N, O and F, is left out, so its count can be short.", "Energies are from the Fermi level, and states are counted down to −12 eV. A shell may have gaps between its marks, so its centre is a mean and needn't be a level. Weight in a distant band can pull a mark far out, and the centre too.", "Densities of states are of both spins, and are converged to about 5%, except beside narrow peaks and in dips. Those at the Fermi level are averaged over about 0.1 eV, so beside a steep edge they take in its tail.", "The rest of the states lies in shells that aren't named, such as most elements' outer s, or in no orbital, as between the atoms. Most metals' empty p shells aren't projected on, so their neighbours' counts and shares take in part of that weight.", "These states are calculated without spin–orbit coupling, which would split Pt 5d.", "The remaining notes are on the crystal's structure and ground state.", "The crystal's molecules are separate and have unpaired electrons, so the run could miss a gap that needs those to stay on their own molecules, or the molecules to distort or pair up.", "The ground state's two gaps alone don't show whether spin–orbit coupling has inverted the bands.", "Without a U, r²SCAN+rVV10 can turn an insulating oxide or halide with moments into a metal.", "The magnetic orders were compared without spin–orbit coupling, which is strong on Pt, and can change which is lowest.", "r²SCAN+rVV10 can give a metal moments that are too large, or that the real one lacks, and can choose the wrong order."], "caution": "The crystal's structure or ground state is in some doubt; see the notes after the results.", "structure": {"cell": {"a": 8.978, "b": 8.291, "c": 4.78}, "sites": [["Pt", "4c", 0.1269, 0.25, 0.0857], ["F", "4c", 0.007, 0.25, 0.7678], ["F", "4c", 0.2468, 0.25, 0.4043], ["F", "8d", 0.0076, 0.0911, 0.2448], ["F", "8d", 0.2468, 0.0914, 0.9281]], "relaxed_in": "r²SCAN+rVV10", "starting_structure": "a calculated one from the Materials Project"}, "values": {"filled_shells": {"Pt 5d": {"electrons_per_atom": 6.8, "centre_eV": -5.56, "lower_mark_eV": -7.3, "upper_mark_eV": -0.6}, "F 2p": {"electrons_per_atom": 5.4, "centre_eV": -3.17, "lower_mark_eV": -6.4, "upper_mark_eV": -1.4}}, "states_at_the_fermi_level_per_eV_per_atom": 0.88, "mean_states_per_eV_per_atom_in_ranges_from_the_fermi_level": {"−1.5 to 0 eV": 0.39, "−0.3 to 0 eV": 0.49, "0 to 0.3 eV": 0.87, "0 to 1.5 eV": 0.19}, "shares_at_the_fermi_level_percent": {"F 2p": 59, "Pt 5d": 39, "the rest": 2}, "states_at_the_fermi_level_per_eV_per_atom_of_its_element": {"Pt 5d": 2.44, "F 2p": 0.61}}, "ground_state": {"method": "r²SCAN+rVV10", "program": "our DFT code", "energy_above_hull_meV_per_atom": 0, "magnetic_order": "ferromagnetic"}, "notes_on_the_results": {"notes": ["Within 1.5 eV of the Fermi level the density of states, per eV and atom and averaged over about 0.1 eV, is highest (0.93) at −0.90 eV. It stays above half of that from −1.08 to −0.58 eV. Within 1.5 eV of the Fermi level it is lowest (0.000) at the upper end of that range.", "The remaining notes are on the crystal's structure and ground state.", "By the formula's charges, its Pt has four 5d electrons, and in an octahedron spin–orbit coupling usually leaves such an ion with no moment (J = 0). So the real crystal may well have no moments on Pt, and no order of them. In our tests K₂OsBr₆ and Ba₂YIrO₆ kept their moments even with the coupling, though both are really non-magnetic (Warzanowski et al., doi:10.1103/PhysRevB.108.125120, 2023; and Hammerath et al., arXiv:1707.06027, 2017)."]}, "run_times": {"this_property": ["Our DFT code, r²SCAN+rVV10 single point with density of states (28 atoms, 160 k-points, 896-point k-mesh for the density of states, spin-polarised): 3.5 min on 16 vCPUs (Intel Xeon)."]}}